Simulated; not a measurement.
{"subject": "Diffusion of one Bi adatom at a close-packed step of Pt(100)", "series": ["Adatoms at a close-packed step of Pt(100), in which the adatom changes", "Bi adatoms at a close-packed step of metals' fcc (100) faces, in which the substrate's metal changes"], "substrate": "The cell has Pt₈₀ and one adatom, in 11.10 × 12.72 Å at 84°, and is 23.7 Å high. It was cut from the fcc crystal (a = 3.926 Å in r²SCAN+rVV10), with close-packed rows along x, and its lowest 40 atoms are held. The slab is the vicinal (9 1 1) face, whose straight steps have no kinks and lie only four or five rows apart. The clean slab was relaxed in each semilocal method, also from one random shake, which found nothing lower by over 0.02 eV. No other reconstruction was tried, whatever the real face does.", "method": {"r²SCAN+rVV10": "Plane-wave PAW in the DFT code, with a cutoff of 570 eV (the middle of a smooth one), 3 × 3 k-points centred on Γ, Gaussian smearing of 0.15 eV extrapolated to zero, and a dipole correction. Sites and saddles were run without spin, unless a test of each found a lower magnetic state. Each site and saddle is converged to 0.03 eV/Å on DFT's own forces, and each saddle's DFT curvature along its path is negative or nearly zero, unless a doubt says otherwise. Forces had an SCF tolerance of 1e-6 eV an atom, which is looser than the default. Each energy had the default, and the program's search for lower electronic states.", "PBEsol": "Converged in the same way at its own lattice constant (-0.2%), with a cutoff of 420 eV. Its points began at r²SCAN+rVV10's, and it had no search of its own for other sites or paths.", "RPBE": "Converged in the same way at its own lattice constant (+1.7%), with a cutoff of 420 eV. Its points began at r²SCAN+rVV10's, and it had no search of its own for other sites or paths.", "search": "The learned potential PET-MAD-S v1.6.0, corrected to this case's 31 r²SCAN+rVV10 points, proposed the structures. From 25 unlike places it found 5 sites and traced 7 paths between sites, and 3 exchanges with one surface atom, of which DFT followed the lowest if it came within about 0.6 eV of the hops. Every energy here is DFT's, but which sites a saddle joins, and the stability of each point in other directions, rest on that corrected potential.", "left_out": "The energies have no zero-point or thermal part, and no spin–orbit coupling. The cell is neutral, and the surface has no defects but those named."}, "known_errors": ["Against 5 measured barriers along steps, r²SCAN+rVV10's median error is 35% (0.27 eV), and against 10 measured Ehrlich–Schwoebel barriers it is 0.15 eV (120% of their mean size), with 0.68 eV the worst. PBEsol's are 39% and 136%, and RPBE's 30% and 98%. Always guessing the median measured value would err by 18% and 0.05 eV (44%), so both miss our marks. It was noticed afterwards that one measured descent probably counts from a trap at the step's brink. Counted so, r²SCAN+rVV10's median error falls to 0.10 eV (85%), which still misses. Real steps have kinks, at which descent can be easier. On flat faces, mostly of metals, r²SCAN+rVV10's barriers have a median error of 26% against 87 measurements, which misses our mark of 20%.", "Against 26 measured adsorption energies of metal atoms, nearly all on metals, r²SCAN+rVV10's median error is 26% (0.53 eV; always guessing the measured median gives 15%), and it binds too strongly in 21. That misses our mark of 10%.", "A harder search from other starts, begun on another potential, was made for 7 random cases of this sort (1 slower one had not ended, and may do worse). It changed none of 27 barriers by over 0.03 eV, and 1 more had a value in only one of the searches. Rearranged structures are only met by chance, and it met one over 0.1 eV below the usual search's lowest in none of those cases.", "In 4 random cases at steps, one more layer with a finer k-mesh and more vacuum changed barriers by a mean of 0.02 eV (4% of their mean size) and at most 0.05 eV, and adsorption energies by a mean of 0.01 eV (1% or less of their mean size) and at most 0.01 eV. It changed one case's Ehrlich–Schwoebel barriers by more, from +0.09 to -0.06 eV by a hop, and from -0.07 to -0.16 by exchange. Wider terraces weren't tried. "], "meanings": "An adsorption energy is from the clean slab and the free atom, and is negative where the atom binds. The terrace's hop runs along the step, between the first and second rows behind the edge's own. A barrier for descending counts from the lowest site at the brink, or from the terrace's if the brink has none. An Ehrlich–Schwoebel barrier is the descent's saddle less that of the terrace's hop. In an exchange the adatom takes the place of an atom of the edge, and pushes it out to the step's foot. Exchange on the terrace and along the foot isn't covered, though on some (100) faces it is the terrace's easier move.", "doubts": ["Some of these results are doubtful; see the notes after them."], "energies_eV": {"barrier for hopping on the terrace": {"r²SCAN+rVV10": 1.056, "PBEsol": 1.056, "RPBE": 0.937}, "barrier for hopping along the step's foot": {"r²SCAN+rVV10": 0.522, "PBEsol": 0.509, "RPBE": 0.467}, "barrier for descending by a hop": {"r²SCAN+rVV10": 1.174, "PBEsol": 1.195, "RPBE": 1.006}, "barrier for descending by exchange": {"r²SCAN+rVV10": 1.386, "PBEsol": 1.488, "RPBE": 1.242}, "adsorption energy at the step's foot": {"r²SCAN+rVV10": -5.288, "PBEsol": -5.531, "RPBE": -4.36}}, "agreement_between_methods": ["The barrier for hopping along the step's foot spans 0.055 eV among these 3 methods, or 11% of their mean size.", "The adsorption energy at the step's foot spans 1.171 eV among these 3 methods, or 23% of their mean size.", "Of descent by a hop and descent by exchange, descent by a hop is lower in r²SCAN+rVV10, PBEsol and RPBE.", "They agree on the sign of each energy that more than one of them gives."], "rates_per_second": {"about": "At 25, 100, 250 and 400 °C, for crossing one copy of that saddle from the site that its barrier counts from, by transition-state theory with no tunnelling or recrossing. Every method takes r²SCAN+rVV10's prefactors, which treat the adatom alone, on a held slab, as a quantum harmonic oscillator. The prefactors haven't been checked against measurements, and an error of 0.1 eV in a barrier changes a rate 49-fold at 25 °C and 5.6-fold at 400 °C.", "hopping on the terrace": {"prefactor": "1.8e12, 1.8e12, 1.8e12, 1.8e12 (from vibrations of 2.4, 2.4 and 3.9 THz at the site, and 2.8 and 4.3 THz across the saddle)", "r²SCAN+rVV10": "2.5e-6, 9.8e-3, 1.2e2, 2.2e4", "PBEsol": "2.5e-6, 9.8e-3, 1.2e2, 2.2e4", "RPBE": "2.6e-4, 4.0e-1, 1.7e3, 1.7e5", "fastest_over_slowest": "1.0e2, 40, 14, 7.8"}, "hopping along the step's foot": {"prefactor": "2.1e12, 2.1e12, 2.1e12, 2.1e12 (from vibrations of 2.1, 2.3 and 3.5 THz at the site, and 2.2 and 3.7 THz across the saddle)", "r²SCAN+rVV10": "3.1e3, 1.8e5, 1.9e7, 2.6e8", "PBEsol": "5.2e3, 2.8e5, 2.6e7, 3.2e8", "RPBE": "2.6e4, 1.0e6, 6.6e7, 6.6e8", "fastest_over_slowest": "8.5, 5.5, 3.4, 2.6"}, "descending by a hop": {"prefactor": "1.7e12, 1.7e12, 1.7e12, 1.7e12 (from vibrations of 2.3, 2.3 and 3.8 THz at the site, and 2.7 and 4.3 THz across the saddle)", "r²SCAN+rVV10": "2.5e-8, 2.4e-4, 8.6e0, 2.8e3", "PBEsol": "1.1e-8, 1.3e-4, 5.4e0, 2.0e3", "RPBE": "1.7e-5, 4.5e-2, 3.6e2, 5.1e4", "fastest_over_slowest": "1.6e3, 3.6e2, 66, 26"}, "descending by exchange": {"prefactor": "1.8e12, 1.8e12, 1.8e12, 1.8e12 (assumed to be that for hopping on the terrace, so these rates may be tenfold off or more)", "r²SCAN+rVV10": "6.7e-12, 3.4e-7, 8.0e-2, 7.5e1", "PBEsol": "1.3e-13, 1.4e-8, 8.3e-3, 1.3e1", "RPBE": "1.8e-9, 3.0e-5, 1.9e0, 9.0e2", "fastest_over_slowest": "1.4e4, 2.1e3, 2.3e2, 69"}}, "sites_and_saddles_in_r²SCAN+rVV10": {"terrace site": {"nearest_neighbours_A": "4 Pt at 2.72", "distance_beyond_the_edge's_row_A": -4.07, "height_over_the_edge's_row_A": 2.0, "most_displaced_atom_of_the_slab": "Pt, by 0.12 Å", "adatom's_Bader_charge_e": 0.78, "adatom's_Hirshfeld_moment_muB": 0.0, "change_in_the_work_function_eV": -0.45, "atoms_around_the_adatom_A": "Bi 0.00 0.00 0.00; Pt -1.44 -1.17 -1.98; Pt 1.44 -1.17 -1.98; Pt 1.43 1.66 -1.62; Pt -1.43 1.66 -1.62; Pt 0.00 0.52 -3.73"}, "saddle on the terrace": {"energy_over_the_terrace_site_eV": 1.056, "nearest_neighbours_A": "1 Pt at 2.56, 1 Pt at 2.57", "distance_beyond_the_edge's_row_A": -4.07, "height_over_the_edge's_row_A": 2.23, "most_displaced_atom_of_the_slab": "Pt, by 0.17 Å", "adatom's_Bader_charge_e": 0.77, "adatom's_Hirshfeld_moment_muB": 0.0, "change_in_the_work_function_eV": -0.56, "adatom's_rough_share_of_the_motion_along_the_path": 0.93, "atoms_around_the_adatom_A": "Bi 0.00 0.00 0.00; Pt 0.00 -1.24 -2.24; Pt 0.00 1.79 -1.84; Pt -2.77 -1.08 -2.26; Pt 2.78 -1.09 -2.26; Pt 2.78 1.65 -1.89; Pt -2.77 1.66 -1.89"}, "site at the brink": {"energy_over_the_terrace_site_eV": 0.122, "nearest_neighbours_A": "1 Pt at 2.71, 1 Pt at 2.72, 2 Pt at 2.75", "distance_beyond_the_edge's_row_A": -1.33, "height_over_the_edge's_row_A": 1.96, "most_displaced_atom_of_the_slab": "Pt, by 0.13 Å", "adatom's_Bader_charge_e": 0.73, "adatom's_Hirshfeld_moment_muB": 0.0, "change_in_the_work_function_eV": -0.46, "atoms_around_the_adatom_A": "Bi 0.00 0.00 0.00; Pt -1.43 -1.16 -1.99; Pt 1.43 -1.16 -1.99; Pt -1.42 1.64 -1.69; Pt 1.42 1.64 -1.69; Pt 0.00 0.59 -3.76"}, "saddle of the descent by a hop": {"energy_over_the_terrace_site_eV": 1.296, "nearest_neighbours_A": "2 Pt at 2.56", "distance_beyond_the_edge's_row_A": 0.67, "height_over_the_edge's_row_A": 2.1, "most_displaced_atom_of_the_slab": "Pt, by 0.16 Å", "adatom's_Bader_charge_e": 0.69, "adatom's_Hirshfeld_moment_muB": 0.0, "change_in_the_work_function_eV": -0.63, "adatom's_rough_share_of_the_motion_along_the_path": 0.99, "atoms_around_the_adatom_A": "Bi 0.00 0.00 0.00; Pt 1.49 -0.32 -2.06; Pt -1.49 -0.32 -2.06; Pt 0.00 1.52 -3.53; Pt 1.39 -3.03 -2.52; Pt -1.40 -3.03 -2.52"}, "saddle of the descent by exchange": {"energy_over_the_terrace_site_eV": 1.508, "nearest_neighbours_A": "1 Pt at 2.65, 1 Pt at 2.67, 1 Pt at 2.70", "distance_beyond_the_edge's_row_A": -0.44, "height_over_the_edge's_row_A": 1.27, "most_displaced_atom_of_the_slab": "Pt, by 1.91 Å, with its neighbours 1 Pt at 2.49, 1 Pt at 2.58, 1 Bi at 2.65 Å", "adatom's_Bader_charge_e": 0.79, "adatom's_Hirshfeld_moment_muB": 0.0, "change_in_the_work_function_eV": -0.43, "adatom's_rough_share_of_the_motion_along_the_path": 0.32, "atoms_around_the_adatom_A": "Bi 0.00 0.00 0.00; Pt -0.74 2.46 -0.65; Pt -0.57 -2.13 -1.51; Pt 2.38 0.61 -1.12; Pt 0.80 -0.33 -3.11; Pt 2.23 -2.09 -1.53; Pt -3.36 0.67 -1.17; Pt 0.96 2.43 -2.60; Pt -1.89 -0.35 -3.14"}, "site at the step's foot": {"nearest_neighbours_A": "2 Pt at 2.74, 2 Pt at 2.80, 1 Pt at 2.96", "distance_beyond_the_edge's_row_A": 2.98, "height_over_the_edge's_row_A": 0.26, "most_displaced_atom_of_the_slab": "Pt, by 0.13 Å", "adatom's_Bader_charge_e": 0.82, "adatom's_Hirshfeld_moment_muB": 0.0, "change_in_the_work_function_eV": -0.34, "atoms_around_the_adatom_A": "Bi 0.00 0.00 0.00; Pt -1.43 1.64 -1.66; Pt 1.43 1.65 -1.66; Pt 1.46 -1.09 -2.13; Pt -1.46 -1.09 -2.13; Pt 0.00 -2.88 -0.67; Pt 0.00 0.46 -3.89; Pt -2.82 -2.93 -0.69; Pt 2.82 -2.93 -0.69"}, "saddle along the step's foot": {"energy_over_the_terrace_site_eV": 0.554, "nearest_neighbours_A": "1 Pt at 2.65, 1 Pt at 2.76, 1 Pt at 2.78, 1 Pt at 3.13", "distance_beyond_the_edge's_row_A": 2.58, "height_over_the_edge's_row_A": 0.53, "most_displaced_atom_of_the_slab": "Pt, by 0.27 Å", "adatom's_Bader_charge_e": 0.8, "adatom's_Hirshfeld_moment_muB": 0.0, "change_in_the_work_function_eV": -0.36, "adatom's_rough_share_of_the_motion_along_the_path": 0.89, "atoms_around_the_adatom_A": "Bi 0.00 0.00 0.00; Pt -0.50 -0.68 -2.51; Pt 0.96 -2.44 -0.87; Pt -0.48 2.03 -1.83; Pt -1.85 -2.38 -0.87; Pt 2.35 -0.58 -2.26; Pt 2.29 2.06 -1.95; Pt -3.29 -0.59 -2.29"}}, "clean_surface": {"work_function_eV": {"r²SCAN+rVV10": 5.72, "PBEsol": 5.71, "RPBE": 5.43}}, "free_atom": {"moment_muB": {"r²SCAN+rVV10": 3.0, "PBEsol": 3.0, "RPBE": 3.0}}, "notes_on_the_results": {"doubts": ["For the terrace site, saddle on the terrace, site at the brink, saddle of the descent by a hop, saddle of the descent by exchange, site at the step's foot, saddle along the step's foot and clean slab, the program warned in r²SCAN+rVV10 that it couldn't rule out a lower magnetic state."]}, "run_times": ["r²SCAN+rVV10 relaxation of a bulk metal in the DFT code (1 atoms): 10 s on 8 vCPUs (AMD EPYC).", "r²SCAN+rVV10 relaxation of a clean slab (80 atoms): 2,589 s on 16 vCPUs (AMD EPYC).", "search for sites and paths on the learned potential PET-MAD-S v1.6.0 (81 atoms): 290 s on 8 vCPUs (Intel Xeon).", "r²SCAN+rVV10 single points that steer the search in the DFT code, 4 runs (81 atoms): 14 to 30 s each on one H100.", "search for sites and paths on the learned potential PET-MAD-S v1.6.0, corrected to the DFT points so far, 3 runs (81 atoms): 378 to 585 s each on 8 vCPUs (AMD EPYC, Intel Xeon).", "r²SCAN+rVV10 points that settle a minimum, and its search for lower states, in the DFT code, 3 runs (81 atoms): 92 to 113 s each on one H100.", "r²SCAN+rVV10 points that settle a saddle, and its search for lower states, in the DFT code, 5 runs (81 atoms): 96 to 129 s each on one H100.", "r²SCAN+rVV10 single point of a clean slab, with the search for lower states, in the DFT code (80 atoms): 2,770 s on 16 vCPUs (Intel Xeon 6975P-C).", "r²SCAN+rVV10 states of a free atom in the DFT code (1 atoms): 66 s on 8 vCPUs (AMD EPYC).", "r²SCAN+rVV10 single points for the adatom's vibrations in the DFT code, 6 runs (81 atoms): 29 to 43 s each on one H100.", "PBEsol relaxation of a bulk metal in the DFT code (1 atoms): 7 s on 8 vCPUs (AMD EPYC).", "PBEsol relaxation of a clean slab, 2 runs (80 atoms): 91 to 442 s each on 16 vCPUs (AMD EPYC, Intel Xeon).", "PBEsol single point of a clean slab, with the search for lower states, in the DFT code (80 atoms): 520 s on 16 vCPUs (Intel Xeon).", "PBEsol states of a free atom in the DFT code (1 atoms): 13 s on 8 vCPUs (AMD EPYC).", "PBEsol points that settle a minimum, and its search for lower states, in the DFT code, 3 runs (81 atoms): 31 to 35 s each on one H100.", "PBEsol points that settle a saddle, and its search for lower states, in the DFT code, 5 runs (81 atoms): 34 to 50 s each on one H100.", "RPBE relaxation of a bulk metal in the DFT code (1 atoms): 8 s on 8 vCPUs (AMD EPYC).", "RPBE relaxation of a clean slab, 2 runs (80 atoms): 91 to 524 s each on 16 vCPUs (Intel Xeon, Intel Xeon 6975P-C).", "RPBE single point of a clean slab, with the search for lower states, in the DFT code (80 atoms): 491 s on 16 vCPUs (Intel Xeon).", "RPBE states of a free atom in the DFT code (1 atoms): 14 s on 8 vCPUs (AMD EPYC).", "RPBE points that settle a minimum, and its search for lower states, in the DFT code, 3 runs (81 atoms): 29 to 53 s each on one H100.", "RPBE points that settle a saddle, and its search for lower states, in the DFT code, 5 runs (81 atoms): 34 to 45 s each on one H100."]}